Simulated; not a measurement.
{"formula": "CsRb2MgCl5", "space_group": "Immm", "property": "band gap", "method": {"name": "HSE06, without phonons or spin–orbit coupling, but for the values that name the coupling", "program": "dft"}, "notes": ["Coordinates of k are in the reciprocal axes of the conventional cell."], "structure": {"cell": {"a": 4.936, "b": 7.466, "c": 15.1}, "sites": [["Cs", "2a", 0, 0, 0], ["Rb", "4j", 0.5, 0, 0.2891], ["Mg", "2c", 0.5, 0.5, 0], ["Cl", "2d", 0.5, 0, 0.5], ["Cl", "8l", 0, 0.2367, 0.38]], "relaxed_in": "r²SCAN+rVV10", "starting_structure": "a calculated one from the Alexandria database"}, "values": {"band_gap_eV": 6.09, "gap_type": "indirect, but nearly direct", "valence_top_at": "zone-boundary point k = (0, 0, 1)", "conduction_bottom_at": "Γ", "least_direct_gap_eV": 6.11, "least_direct_gap_at": "Γ", "band_gap_with_spin_orbit_eV": 6.09}, "ground_state": {"method": "r²SCAN+rVV10", "program": "dft", "energy_above_hull_meV_per_atom": 9, "band_gap_eV": 5.28, "magnetic_order": "none"}, "notes_on_the_results": {"notes": ["Spin–orbit coupling doesn't change the gap in r²SCAN on this structure, and so is taken not to change HSE06's."], "on_the_method": {"known_error": "In our tests on 19 halides to which it gave over 6 eV, HSE06 was 2 eV narrower than the measured gap on average."}}, "run_times": {"this_property": ["HSE06 single point with band energies (9 atoms, 32 k-points, bands at 3 k-points): 19 s on 16 vCPUs (Intel Xeon).", "r²SCAN single point, 2 runs (9 atoms): 4 s (45 k-points) and 8 s (135 k-points) on 4 vCPUs (AMD EPYC).", "r²SCAN single point with band energies, 2 runs (9 atoms, 45 k-points): 5 s (bands at 8 k-points) and 8 s (bands at 43 k-points) on 4 vCPUs (AMD EPYC).", "r²SCAN+SOC single point with band energies (9 atoms, 45 k-points, with a search for the band edges over many further k-points): 10 s on 16 vCPUs (Intel Xeon).", "Together these used 9.4 vCPU-minutes.", "Of these, the runs added for a study of the band edges with spin–orbit coupling (methods run: r²SCAN, r²SCAN+SOC) used 4.3 vCPU-minutes.", "A calculation may also rest on runs that weren't added for it."]}}